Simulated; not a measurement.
{"formula": "LiCu2BP2O8(OH)2", "space_group": "C2/c", "property": "relaxed structure and formation energy", "method": {"name": "r²SCAN", "program": "dft", "known_error": "On oxides and halides in our tests, it missed measured formation enthalpies by 0.07 eV per atom and volumes by 1% on average. Its competing phases and elements may have used any of our builds. Put on one zero, their energies agreed within 0.13 meV per atom in nine of ten, but about one magnetic run in fifty ended in another state."}, "notes": ["The hull is built from a list of measured and predicted phases of these elements, in the same method. Most of those were relaxed by a learned potential and then loosely by DFT, which in a few left the potential's cell as it was.", "In our tests the cohesive energies of 22 transition metals missed by 0.4 eV per atom on average, and a compound carries its elements' errors in proportion.", "A label such as O1 counts that element's sites, in the structure's order.", "A real form can lie above another if it is made at high pressure or temperature. DFT can also misrank two forms, as r²SCAN puts rutile above anatase, and hcp Co above bcc.", "r²SCAN can choose the wrong magnetic order, or give one to a crystal that really has none."], "caution": "Some of these results are doubtful; see the notes after them.", "structure": {"cell": {"a": 15.19, "b": 4.764, "c": 9.623, "beta": 91.19}, "sites": [["Li", "4c", 0.25, 0.25, 0], ["Cu", "8f", 0.149, 0.2069, 0.7303], ["H", "8f", 0.0719, 0.1419, 0.0798], ["B", "4e", 0, 0.2217, 0.25], ["P", "8f", 0.1433, 0.3212, 0.4127], ["O", "8f", 0.0527, 0.4027, 0.3426], ["O", "8f", 0.0543, 0.0404, 0.1621], ["O", "8f", 0.1464, 0.4303, 0.5618], ["O", "8f", 0.156, 0.0021, 0.4066], ["O", "8f", 0.2136, 0.4866, 0.3321]], "relaxed_in": "r²SCAN", "before_relaxation": {"source": "a measured one from the Crystallography Open Database", "space_group": "C2/c", "cell": {"a": 15.097, "b": 4.762, "c": 9.658, "beta": 91.02}, "sites": [["Li", "4c", 0.25, 0.25, 0], ["Cu", "8f", 0.1498, 0.206, 0.7284], ["H", "8f", 0.075, 0.148, 0.099], ["B", "4e", 0, 0.2244, 0.25], ["P", "8f", 0.1437, 0.3215, 0.4117], ["O", "8f", 0.0535, 0.4084, 0.3408], ["O", "8f", 0.0546, 0.045, 0.1623], ["O", "8f", 0.146, 0.4283, 0.5599], ["O", "8f", 0.1555, 0.0028, 0.4042], ["O", "8f", 0.2147, 0.4854, 0.3321]]}}, "values": {"formation_energy_eV_per_atom": -1.882, "energy_above_hull_meV_per_atom": 8, "cohesive_energy_eV_per_atom": 4.96, "band_gap_eV": 1.47, "gap_is_direct": false, "least_direct_gap_eV": 1.5, "density_g_per_cm3": 3.52, "volume_Å3_per_atom": 9.67, "magnetic_order": "ferromagnetic", "kind_of_order_is_decided_in_this_method": true, "net_moment_μB_per_formula_unit": 2.0, "dimensions_of_bonding": 3, "is_polar": false, "nearest_neighbours_Å": {"H–O": 0.97, "B–O": 1.47, "P–O": 1.53, "Cu–O": 1.94, "Li–O": 2.06}, "neighbours": {"Li": "6 O (2 at 2.06, 2 at 2.11 and 2 at 2.28 Å)", "Cu": "6 O (4 at 1.94 to 2.00 and 2 at 2.37 to 2.61 Å)", "H": "1 O at 0.97 Å, facing 1 O at 2.23 Å (O–H···O 129°)", "B": "4 O at 1.47 Å", "P": "4 O (2 at 1.53, 1 at 1.55 and 1 at 1.57 Å)", "O1": "1 B at 1.47 Å, 1 P at 1.57 Å (B–O–P 125°) and 1 Cu at 2.61 Å", "O2": "1 H at 0.97 Å, 1 B at 1.47 Å and 1 Cu at 1.96 Å (B–O–Cu 125°)", "O3 and O4": "1 P at 1.53 Å, 1 Cu at 1.94 to 1.97 Å and 1 Li at 2.06 to 2.28 Å", "O5": "1 P at 1.55 Å, 2 Cu at 2.00 and 2.37 Å and 1 Li at 2.11 Å"}, "shortest_distances_of_other_pairs_Å": {"Cu–P": 2.85, "Li–Cu": 2.99, "Cu–Cu": 3.9}, "lowest_mixture_of_other_formulas": [{"formula": "Li2CuP2O7", "space_group": "C2/c", "share_of_atoms": 0.333, "formation_energy_eV_per_atom": -2.226, "structure_is_from": "the Materials Project"}, {"formula": "Cu9O2(PO4)4(OH)2", "space_group": "P-1", "share_of_atoms": 0.315, "formation_energy_eV_per_atom": -1.475, "structure_is_from": "the Materials Project"}, {"formula": "H3BO3", "space_group": "P3_2", "share_of_atoms": 0.217, "formation_energy_eV_per_atom": -1.61, "structure_is_from": "the Materials Project"}, {"formula": "BPO4", "space_group": "I-4", "share_of_atoms": 0.118, "formation_energy_eV_per_atom": -2.48, "structure_is_from": "the Materials Project"}, {"formula": "CuB2O4", "space_group": "I-42d", "share_of_atoms": 0.017, "formation_energy_eV_per_atom": -2.092, "structure_is_from": "the Materials Project"}], "energy_above_that_mixture_meV_per_atom": 1}, "measured": ["Measured at an unlisted temperature: a = 15.097 Å, b = 4.762 Å, c = 9.658 Å and β = 91.02° (Zheng and Zhang, Acta Crystallographica E, 2009; COD 2221594). The relaxed volume is 0.3% larger. In the measured cell, the relaxed fractional coordinates put every atom but H within 0.04 Å of its measured place, and every H within 0.20 Å. A measured place of H is often rough, above all where it was found with X-rays, which hardly see H and put it too near the atom that it is bonded to.", "Measured on LiCu2BP2O8(OH)2 (monoclinic): density 3.528 g/cm³ (single crystal, X-ray density).", "Measured: volume 9.64 Å³/atom (296 K, diffraction)."], "notes_on_the_results": {"notes": ["DFT reaches this structure both by itself and after a learned potential has taken the relaxation's first steps. No distortion of lower symmetry was looked for, except any that an order of spins or orbitals brings, so the crystal may be unstable against one.", "Through its 6 O, Li shares edges with 2 Cu and 2 P, and corners with 4 Cu and 2 P. Through its 6 O, Cu shares edges with 1 Li and 1 P, and corners with 2 Li, 2 Cu (Cu–O–Cu 126°), 2 B and 3 P. Through its 4 O, B shares corners with 4 Cu and 2 P. Through its 4 O, P shares edges with 1 Li and 1 Cu, and corners with 1 Li, 3 Cu and 1 B.", "The formation energy is relative to bcc Li, fcc Cu, H₂ molecules, α-rhombohedral B, black P (measured enthalpies usually start from red P or else from white P, which lies higher) and O₂ molecules.", "The crystal lies 8 meV per atom above another structure of this formula, a measured one (COD 7021321) in space group P2_12_12_1. That structure has a formation energy of −1.890 eV per atom and 10.2 Å³ per atom, and is listed with 72 atoms in its primitive cell. On its own mesh of k-points, that structure's gap is 1.6 eV in r²SCAN (a full calculation may find another magnetic order, and a gap that differs by about 1 eV).", "The relaxed crystal is itself among the listed phases, one from the Materials Project, and the Materials Project or the COD lists a sample in its space group.", "The band gap is indirect, from Γ to the zone-boundary point k = (1, 0, 0). Both edges of the gap belong to the minority spin. The least direct gap within one spin lies at Γ. Here k is in the reciprocal axes of the conventional cell.", "Without a U, the gap in r²SCAN of a compound with moments on an open d shell can be several times too narrow."]}, "run_times": {"relaxation_and_ground_state": ["The learned potential PET-MAD, first guess at the structure, which DFT may not use (36 atoms): 19 s on 4 vCPUs (AMD EPYC).", "r²SCAN single point, 20 runs (spin-polarised): from 9 s (36 atoms, 30 k-points, light settings) to 3.1 min (144 atoms, 32 k-points) on 16 vCPUs (AMD EPYC), summing to 9.4 min.", "r²SCAN single point (36 atoms, 30 k-points, light settings): 15 s on 4 vCPUs (AMD EPYC).", "r²SCAN relaxation, 2 runs (36 atoms, spin-polarised, 7 steps): 13 s (16 k-points) and 21 s (30 k-points) on 16 vCPUs (AMD EPYC).", "r²SCAN single point with band energies, 2 runs (36 atoms, 128 k-points, spin-polarised): 31 s (bands at 27 k-points) and 48 s (bands at 62 k-points) on 16 vCPUs (AMD EPYC).", "Together these used 3.1 vCPU-hours."]}}